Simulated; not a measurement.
{"formula": "AgAuI2Cl2", "space_group": "C2/c", "property": "band gap", "method": {"name": "HSE06, without phonons or spin–orbit coupling, but for the values that name the coupling", "program": "dft", "known_error": "In our one test on a compound with trivalent Cu, Ag or Au, the mixed-valent AgO, HSE06's gap was a few tenths of an eV narrower than the measured one, though it often overstates other metals' gaps between d levels."}, "notes": ["HSE06's band edges were sought on its k-mesh, at points where the ground state's bands lie at or near their edges, and where its own levels pointed to a narrower gap. So a place that symmetry doesn't fix is usually taken from those bands, and is only rough.", "The change that spin–orbit coupling makes to the gap is from HSE06 made self-consistent with it.", "Coordinates of k are in the reciprocal axes of the conventional cell."], "structure": {"cell": {"a": 13.252, "b": 4.388, "c": 13.389, "beta": 114.53}, "sites": [["Ag", "4e", 0, 0.4456, 0.25], ["Au", "4a", 0, 0, 0], ["I", "8f", 0.1433, 0.3597, 0.6551], ["Cl", "8f", 0.1124, 0.0243, 0.4057]], "relaxed_in": "r²SCAN+rVV10", "starting_structure": "a calculated one, made by putting other elements into a structure from the Materials Project or the Crystallography Open Database and relaxing it with the learned potential PET-OMat"}, "values": {"band_gap_eV": 1.5, "gap_type": "indirect", "valence_top_at": "near k = (0, 0.2, 0)", "conduction_bottom_at": "zone-boundary point k = (1, 0, 0)", "least_direct_gap_eV": 1.67, "least_direct_gap_at": "near k = (1, 0.1, 0)", "band_gap_with_spin_orbit_eV": 1.41, "least_direct_gap_with_spin_orbit_eV": 1.52}, "ground_state": {"method": "r²SCAN+rVV10", "program": "dft", "energy_above_hull_meV_per_atom": 5, "band_gap_eV": 0.82, "band_gap_with_spin_orbit_eV": 0.81, "magnetic_order": "none"}, "notes_on_the_results": {"notes": ["In hindsight, the test on AgO probably shows no error of HSE06's."]}, "run_times": {"this_property": ["HSE06 single point with band energies, 2 runs (12 atoms): 33 s (15 k-points, bands at 4 k-points) and 38 s (40 k-points, bands at 7 k-points) on 16 vCPUs (Intel Xeon).", "HSE06+SOC single point with band energies (12 atoms, 15 k-points, bands at 4 k-points): 2.1 min on 32 vCPUs (Intel Xeon).", "Together these used 87 vCPU-minutes."]}}